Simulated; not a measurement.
{"formula": "CdIn2Se4", "space_group": "P-42m", "property": "electronic permittivity and Born charges", "method": {"name": "HSE06 perturbation theory, with the ions held, on the structure from r²SCAN+rVV10", "program": "dft", "known_error": "In our tests of HSE06 on 19 crystals without moments, the electronic permittivity was typically 2% from the measured one, and at worst 35% too low."}, "notes": ["The indices and the reflectance, at normal incidence, hold well below the gap and above the vibrations, and the polarisability is by Clausius and Mossotti's relation. A single permittivity is a mean over directions, and the single index and the reflectance follow from the mean electronic permittivity. The principal indices are listed lowest first, and the birefringence is their spread.", "Tensors have x along a and y in the plane of a and b, and a Born tensor is that of the atom at its site's listed position, with a row for each direction of the field.", "The structure's stability wasn't tested in HSE06.", "The remaining notes are on the crystal's structure and ground state.", "The gap in r²SCAN+rVV10 is typically 20 to 30% too narrow, by our tests."], "caution": "Some of these results are doubtful; see the notes after them.", "structure": {"cell": {"a": 5.797, "c": 5.953}, "sites": [["Cd", "1a", 0, 0, 0], ["In", "2f", 0.5, 0, 0.5], ["Se", "4n", 0.2747, 0.2747, 0.2323]], "relaxed_in": "r²SCAN+rVV10", "starting_structure": "a calculated one from the Materials Project"}, "values": {"electronic_permittivity": 6.39, "refractive_index": 2.53, "principal_refractive_indices": [2.509, 2.538, 2.538], "birefringence": 0.03, "reflectance_below_the_gap": 0.188, "electronic_polarisability_Å3_per_formula_unit": 30.7, "electronic_permittivity_tensor": [[6.44, 0, 0], [0, 6.44, 0], [0, 0, 6.29]], "born_charges_e": [{"site": "Cd", "mean": 2.23, "tensor": [[2.04, 0, 0], [0, 2.04, 0], [0, 0, 2.61]]}, {"site": "In", "mean": 2.79, "tensor": [[3.1, 0, 0], [0, 2.88, 0], [0, 0, 2.39]]}, {"site": "Se", "mean": -1.95, "tensor": [[-2.0, 0.63, -0.41], [0.63, -2.0, -0.41], [-0.37, -0.37, -1.85]]}]}, "ground_state": {"method": "r²SCAN+rVV10", "program": "dft", "energy_above_hull_meV_per_atom": 0, "magnetic_order": "none"}, "notes_on_the_results": {"notes": ["Where the gap without exact exchange is narrow or closed, as it is here, HSE06's electronic permittivity can be far off."]}, "run_times": {"this_property": ["HSE06 single point (7 atoms, 36 k-points): 12 s on 16 vCPUs (AMD EPYC).", "HSE06 DFPT permittivity and Born charges with their ground state (7 atoms, 36 k-points, 384-point k-mesh for the field's response in a reduced basis, 10×10×10 k-mesh for the sum of the electric susceptibility, 2×2×2 k-mesh for the exact exchange in that response): 8.5 min on 32 vCPUs (Intel Xeon).", "Together these used 4.6 vCPU-hours."]}}